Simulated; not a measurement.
{"formula": "Ra2PoBr2", "space_group": "P-3m1", "property": "refractive index and optical absorption", "method": {"name": "r²SCAN with spin–orbit coupling, by independent particles, with the shift that would give HSE06's gap without the coupling, and without excitons, local fields or phonons", "program": "dft", "known_error": "In our tests it missed 15 measured gaps of compounds of Tl, Pb or Bi by 0.4 eV on average, mostly too low, and eight refractive indices were 4% too high."}, "notes": ["Each transition is smeared by 0.1 eV, which limits how well an onset is placed.", "The remaining notes are on the crystal's structure and ground state.", "Nearly all the compounds of Po and Ra from which the hull is built are copies of like elements' compounds, so a missing competing phase is likelier than usual.", "Without spin–orbit coupling, the gap in r²SCAN+rVV10 of a compound of Pb, Bi or Po can be far wider than the real one, as it is in PbTe and Bi₂Te₃.", "With spin–orbit coupling a gap in r²SCAN+rVV10 is usually too narrow, so it needn't be nearer the real one than the gap without."], "values": {"refractive_index_at_long_wavelengths": 2.1, "electronic_permittivity": 4.41, "refractive_index_at_589_nm": 2.25, "refractive_index_at_589_nm_by_polarisation": {"across c": 2.28, "along c": 2.19}, "birefringence_at_long_wavelengths": 0.05, "birefringence_at_589_nm": 0.091, "abbe_number": null, "onset_of_direct_absorption_at_1_per_μm_eV": 2.66, "onset_above_band_gap_eV": 0.13, "onset_of_direct_absorption_at_10_per_μm_eV": 3.2, "direct_absorption_at_589_nm_per_μm": 0, "efficiency_of_an_ideal_solar_cell_0.5_μm_thick_by_direct_absorption_percent": 9.5}, "structure": {"cell": {"a": 5.375, "c": 8.774}, "sites": [["Ra", "2d", "1/3", "2/3", 0.2331], ["Po", "1a", 0, 0, 0], ["Br", "2d", "1/3", "2/3", 0.6262]], "relaxed_in": "r²SCAN+rVV10", "starting_structure": "a guess, made by putting other elements into another crystal's structure, with its cell estimated from like compounds, by learned potentials and a fit to DFT's volumes"}, "ground_state": {"method": "r²SCAN+rVV10", "program": "dft", "energy_above_hull_meV_per_atom": 27, "magnetic_order": "none"}, "notes_on_the_results": {"notes": ["Every transition is moved up by 0.21 eV, which without the coupling would make the least direct gap 3.13 eV, as in HSE06. The coupling narrows r²SCAN's least direct gap by 0.60 eV, to 2.32 eV, which the shift makes 2.53 eV. It narrows r²SCAN's band gap by 0.60 eV, and the same change turns the 3.13 eV in HSE06 into 2.52 eV.", "Some polarisation reaches 1 per μm at 2.59 eV, and at 2.82 eV all of them do, a spread of 0.23 eV. By axis, it is first reached at 2.59 eV across c and 2.82 eV along c.", "Up to 10 eV, the mean ε₂, smoothed by 0.1 eV, has peaks of 4.2 at 3.8 eV, 5.4 at 6.0 eV and 4.7 at 7.9 eV.", "The mean index rises by 0.1779 from 656 to 486 nm, for an Abbe number of 7.0, which doesn't count, since the crystal absorbs at or near those wavelengths.", "Sunlight (AM1.5G) offers 5.9 mA/cm² above the band gap of 2.52 eV, of which a film 500 nm thick on a mirror, with no reflection at its front, absorbs 4.7. With only the radiative loss of a perfect absorber with that gap, a film's efficiency would be 9.5%.", "Without the coupling, by the same functional and shift, absorption would reach 1 per μm at 3.18 eV, which is 0.05 eV above its band gap of 3.13 eV; the spread between polarisations would be 0.26 eV; the index at 589 nm would be 2.19; the Abbe number would be 11.8; a film's efficiency would be 2.8%."]}, "run_times": {"this_property": ["r²SCAN single point, 2 runs (5 atoms): 9 s (75 k-points) and 16 s (240 k-points) on 4 vCPUs (Intel Xeon).", "r²SCAN single point with band energies, 4 runs (5 atoms, 75 k-points): from 8 s (bands at 6 k-points) to 19 s (bands at 38 k-points) on 4 vCPUs (Intel Xeon), summing to 47 s.", "HSE06 single point with band energies (5 atoms, 75 k-points, bands at 6 k-points): 38 s on 16 vCPUs (Intel Xeon).", "r²SCAN+SOC single point with band energies (5 atoms, 75 k-points, with a search for the band edges over many further k-points): 66 s on 16 vCPUs (Intel Xeon).", "r²SCAN+SOC single point with independent-particle optics (5 atoms, 144 k-points, 9,216-point k-mesh for the optics, 94 empty bands): 29 min on 32 vCPUs (Intel Xeon).", "r²SCAN single point with independent-particle optics (5 atoms, 144 k-points, 9,216-point k-mesh for the optics, 47 empty bands): 3.7 min on 16 vCPUs (Intel Xeon).", "r²SCAN single point with independent-particle optics (5 atoms, 108 k-points, 47 empty bands, k·p interpolation between the k-points): 4.9 min on 4 vCPUs (Intel Xeon).", "Together these used 17 vCPU-hours."]}}